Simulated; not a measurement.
{"formula": "C4H6FeO6", "space_group": "P2_12_12_1", "property": "orbital make-up of the electronic states", "method": {"name": "r²SCAN+U+rVV10 (U = 2.5 eV on Fe), with Löwdin's projections of the states", "program": "our DFT code", "known_error": "In our tests on eleven compounds of Cr to Ni, VASP's U, which acts on other orbitals than our DFT code's, gave the d states 1 to 9 points more of the valence edge, in one made the lowest empty state another band's, and moved the d states' centre up by up to 0.4 eV and the anion's p down by up to 0.6 in the five where those were compared, while another choice of orbitals often changes a share by 10 to 60% of itself."}, "notes": ["Our DFT code projects the states on free atoms' orbitals, made orthogonal by Löwdin's method, and our own script averages over energy, so counts and shares are approximate.", "A shell's centre is the mean energy of the middle 80% of its filled states, over all its element's atoms, and its marks are the means around their 10% and 90% points. Its count includes its share of the bonds, so a formally empty shell has one too.", "What a shell has below the lowest energy that is counted, as in the 2s bands of N, O and F, is left out, so its count can be short.", "Energies are from the valence-band top, and states are counted down to −12 eV. A shell may have gaps between its marks, so its centre is a mean and needn't be a level. Weight in a distant band can pull a mark far out, and the centre too.", "The U lowers the filled states of the shell that it acts on and raises the empty ones, so these figures depend on its size.", "The shares of the highest filled and the lowest empty state are means over any states that are degenerate with them. Those within 0.3 eV can differ, since a flatter band nearby can outweigh that state.", "The rest of the states lies in shells that aren't named, such as most elements' outer s, or in no orbital, as between the atoms. Most metals' empty p shells aren't projected on, so their neighbours' counts and shares take in part of that weight.", "The remaining notes are on the crystal's structure and ground state.", "In our tests on oxides, the gap in r²SCAN with a U missed measured ones by 0.5 eV on average, and was about as often too wide as too narrow.", "r²SCAN+U+rVV10 can choose the wrong magnetic order, or give one to a crystal that really has none."], "caution": "The crystal's structure or ground state is in some doubt; see the notes after the results.", "values": {"filled_shells": {"Fe 3d": {"electrons_per_atom": 6.2, "centre_eV": -3.17, "lower_mark_eV": -6.2, "upper_mark_eV": -0.2}, "H 1s": {"electrons_per_atom": 0.5, "centre_eV": -7.26, "lower_mark_eV": -9.9, "upper_mark_eV": -3.9}, "C 2p": {"electrons_per_atom": 2.2, "centre_eV": -6.79, "lower_mark_eV": -9.5, "upper_mark_eV": -3.3}, "O 2p": {"electrons_per_atom": 4.8, "centre_eV": -5.2, "lower_mark_eV": -9.3, "upper_mark_eV": -2.3}}, "shares_within_0.3_eV_of_the_valence_band_top_percent": {"Fe 3d": 91, "O 2p": 6, "C 2p": 2, "the rest": 1}, "shares_within_0.3_eV_of_the_conduction_band_bottom_percent": {"Fe 3d": 57, "C 2p": 23, "O 2p": 13, "H 1s": 3, "the rest": 4}, "shares_of_the_highest_filled_state_percent": {"Fe 3d": 91, "O 2p": 6, "C 2p": 1, "the rest": 1}, "shares_of_the_lowest_empty_state_percent": {"Fe 3d": 51, "C 2p": 26, "O 2p": 14, "H 1s": 4, "the rest": 5}}, "structure": {"cell": {"a": 7.857, "b": 8.96, "c": 8.769}, "sites": [["Fe", "4a", 0.0988, 0.0741, 0.3878], ["H", "4a", -0.0044, 0.3394, 0.5328], ["H", "4a", 0.0304, 0.36, 0.3578], ["H", "4a", 0.0965, 0.213, 0.769], ["H", "4a", 0.1309, 0.2425, 0.9653], ["H", "4a", 0.1486, 0.4967, 0.7351], ["H", "4a", 0.2325, 0.5855, 0.9572], ["C", "4a", 0.0895, 0.4446, 0.8351], ["C", "4a", 0.1017, 0.9446, 0.693], ["C", "4a", 0.1525, 0.7228, 0.3189], ["C", "4a", 0.1585, 0.2865, 0.8515], ["O", "4a", 0.077, 0.3147, 0.451], ["O", "4a", 0.0783, 0.8466, 0.3265], ["O", "4a", 0.0783, 0.604, 0.279], ["O", "4a", 0.1241, 0.5313, 0.9666], ["O", "4a", 0.1507, 0.885, 0.8172], ["O", "4a", 0.1996, 0.0044, 0.5988]], "relaxed_in": "r²SCAN+U+rVV10 (U = 2.5 eV on Fe)", "starting_structure": "a measured one from the Crystallography Open Database"}, "ground_state": {"method": "r²SCAN+U+rVV10", "program": "our DFT code", "energy_above_hull_meV_per_atom": 116, "magnetic_order": "antiferromagnetic", "kind_of_order_is_decided_in_this_method": false}, "notes_on_the_results": {"notes": ["The remaining notes are on the crystal's structure and ground state.", "The magnetic order is undecided, since the lowest states are too close to rank with confidence.", "The gap depends on the order: in r²SCAN+U+rVV10 and on the same k-points, another state, with a net moment of 4.0 μB per formula unit, has a gap that is 0.10 eV narrower.", "The electrons with a U may settle in several states, and this is the lowest that a search found in this cell."]}, "run_times": {"this_property": ["Our DFT code, r²SCAN+U+rVV10 single point with density of states (68 atoms, 36 k-points, 7×7×7 k-mesh for the density of states, spin-polarised): 8.7 min on 16 vCPUs (AMD EPYC)."]}}